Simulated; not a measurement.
{"formula": "CuScHfSe4", "space_group": "Imma", "property": "point defect", "of": {"defect": "Mg on Sc's site"}, "method": {"name": "HSE06 supercell at one k-point, with the atoms held where r²SCAN left them after a search in PBEsol, and corrected for its size", "program": "VASP 6.6.1, with our DFT code for the band gap and the permittivities, and pydefect 0.10.1 for the correction", "known_error": "Only two deep acceptors' levels were checked, which were 0.06 and 0.13 eV deeper than measured; those tests had no host whose gap r²SCAN closes."}, "notes": ["Charges from +1 to −1 were calculated, in a supercell of 56 atoms whose images lie 10.9 Å apart. There, at one mean-value k-point, away from Γ, VASP relaxed eight defect structures with PBEsol, and then, with r²SCAN, the best at each charge that the defect held. A relaxation stops, often at its first step in the second functional, once it is predicted to gain under 4 meV more in the first or 8 meV in the second, and that gain is counted. One that runs out of steps may have up to 50 meV left. The size correction (after Kumagai and Oba) uses a static permittivity of 19 to 32 by axis, from our DFT code's perturbation theory with r²SCAN. That functional gives this crystal next to no gap, so the permittivity is a rough one, from a coarse k-mesh that avoids the points of high symmetry.", "A shallow level's depth isn't the hybrid's own, since the model takes its mass and permittivity from the study in r²SCAN.", "The values leave out spin–orbit coupling.", "The remaining notes are on the crystal's structure and ground state.", "r²SCAN puts Cu's and Ag's filled d levels too high, so such a compound's gap is typically 0.6 to 1.1 eV too narrow, and can close."], "caution": "Some of these results are doubtful; see the notes after them.", "structure": {"cell": {"a": 7.692, "b": 7.707, "c": 10.906}, "sites": [["Cu", "4e", 0, 0.25, 0.6198], ["Sc", "4a", 0, 0, 0], ["Hf", "4c", 0.25, 0.25, 0.25], ["Se", "8h", 0, 0.0066, 0.2494], ["Se", "8i", 0.2443, 0.25, 0.0062]], "relaxed_in": "r²SCAN", "starting_structure": "a calculated one from the Alexandria database"}, "values": {"host_band_gap_eV": 0.59, "stable_charges": [0, -1], "transition_levels": [{"charges": "0/-1", "above_valence_band_eV": 0.0, "below_conduction_band_eV": 0.59, "kind": "shallow acceptor"}]}, "ground_state": {"method": "r²SCAN", "program": "our DFT code", "energy_above_hull_meV_per_atom": 0, "magnetic_order": "none"}, "notes_on_the_results": {"notes": ["VASP then ran HSE06 on two of the defect's structures and on the perfect cell, with the atoms held. Those are the states that were stable in r²SCAN or might become so, and the hybrid hasn't tested any other charge. The valence-band top is the perfect cell's highest level, moved by r²SCAN's step from its k-point to the true top, and the gap of 0.6 eV is HSE06's by our DFT code.", "As the Fermi level rises through the gap, the defect's charge goes from 0 to −1. (0/−1) is shallow: no deeper state of its hole was found, and a hydrogen-like model with a calculated band mass of 0.36 free-electron masses binds it by under 0.01 eV. No positive state was found to be stable in the gap.", "Counting from the valence-band top, the study from r²SCAN's energies, in the same gap, has (0/−1) shallow, under 0.01 eV from the valence-band top by a hydrogen-like model.", "At a charge of −1, it has 6 Se at 2.69 to 2.74 Å, where Sc had 6 Se at 2.69 to 2.72 Å.", "In HSE06 some of the charge is in a band at a charge of 0, so that state is left out.", "These further numbers aren't settled. A state at a charge of 0 isn't counted, since some of the charge is in a band. If it is counted, then by HSE06's own states, at 0 and −1, (0/−1) lies 0.04 eV inside the valence band. The energy of so spread a hole depends on the cell. At its one k-point, the perfect crystal's highest filled level lies 0.22 eV below the valence-band top, and the hole gains up to 0.10 eV by exchange with itself.", "With so narrow a gap in r²SCAN the bands are far from parabolic, so the band mass is rough, and so is a shallow level's depth. Only the nearest neighbours are listed, so longer bonds may be left out.", "In r²SCAN the crystal's bands meet or nearly do, so its step to the valence-band top is rough."]}, "run_times": {"this_property": ["Our DFT code, r²SCAN single point (14 atoms, 3×3×3 k-mesh): 18 s on 4 vCPUs (Intel Xeon).", "Our DFT code, HSE06 single point, 2 runs (14 atoms, 48 k-points): 1.9 to 3.6 min each on 16 vCPUs (Intel Xeon).", "Our DFT code, HSE06 single point with band energies (14 atoms, 48 k-points, bands at 4 k-points): 4.6 min on 16 vCPUs (Intel Xeon).", "Our DFT code, r²SCAN single point with band energies (14 atoms, 4×4×4 k-mesh, bands at 4 k-points): 27 s on 4 vCPUs (Intel Xeon).", "Our DFT code, r²SCAN DFPT permittivity and Born charges with their ground state (14 atoms, 3×3×3 k-mesh): 7.3 min on 16 vCPUs (Intel Xeon).", "Our DFT code, r²SCAN DFPT Γ-point phonons with their ground state (14 atoms, 3×3×3 k-mesh): 34 min on 16 vCPUs (Intel Xeon).", "pydefect, finite-size charge corrections, 8 runs: 2 to 3 s each on 4 vCPUs, summing to 19 s.", "Its runs, timed or not, include those on the perfect crystal, and the semilocal search for the defect's structures."]}}